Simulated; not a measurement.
{"reaction": "[WO₂(OH)₂(H₂O)₂] + C₃H₄O₄ ⇌ [WO₂(C₃H₃O₄)(OH)(H₂O)] + 2 H₂O", "what": "Exchange of hydroxide, oxide or water for C₃H₄O₄, to give W(VI) with 1 × malonate, at a net charge of 0", "ligand": {"name": "malonate", "as_a_neutral_molecule": "C₃H₄O₄", "SMILES_without_its_movable_protons,_and_with_its_donors_numbered": "[O-:1]C(=[O:2])CC([O-:3])=[O:4]"}, "about": "An equilibrium in water at 25 °C and infinite dilution, of the sort that decides what wet etches, cleans and polishes dissolve and keep in solution. A complex here has one central atom, and is given in its lowest form found, with whatever number of bound waters that has. Ions and ligands are crossed to fill series, so many of these species would really precipitate, polymerise or react further, or form too slowly to be seen, and none of that is considered.", "series": ["Exchange of hydroxide, oxide or water for C₃H₄O₄, to give M(VI) with 1 × malonate, at a net charge of 0", "Exchange of hydroxide, oxide or water for L, with a charge of 0, to give W(VI) with 1 × L, at a net charge of 0", "Exchange of hydroxide, oxide or water for C₃H₄O₄, to give W(VI) with n × malonate, at a net charge of 0", "Exchange of hydroxide, oxide or water for C₃H₄O₄, to give W(VI) with 1 × malonate, at a net charge of q"], "method": {"solvent": "There are two models of the water, both inside a continuum. The fuller one gives each solute 12 explicit outer waters, beyond any that are bound to its centre. The other has no outer waters. The continuum has no hydrogen bonds, and hydrates small or highly charged ions too weakly, so without outer waters a reaction that neutralises charge is often too favourable by many powers of ten.", "structures": "The learned potential OrbMol-v2, with a cheap continuum and corrections from DFT, searched the number of bound waters, the donors, the protons' places, the shape and the conformation. The lowest forms were then relaxed in B3LYP-D4 by PySCF, in C-PCM water with SMD's radii, with def2-SVP on H to F, def2-TZVP on heavier atoms (less the main groups' f functions), and diffuse functions on N, chalcogens and halogens. They were ranked by their free energy in ωB97M-V, the main method, less 8 kJ/mol for each bound water, which is our estimate of its gain from outer waters. The lowest was given outer waters, as were any close second and any likely form with one or two more bound waters, which may last only among outer ones. The lowest of those was then taken, by that method and the potential's vibrations, or by DFT's own where those were in doubt. It's used in every method. The model with no outer waters uses the form from which that cluster was begun, which needn't be its own lowest. Except under its clusters, a species is described below as it is with no outer waters.", "outer_waters": "The learned potential searched about 250 arrangements of the outer waters on that form, and B3LYP-D4 relaxed the whole of the likeliest cluster in which the solute keeps its protons and ligands. Its vibrations are from one-sided differences of DFT's forces, less the potential's estimate of their anharmonic error. A solute X has the chemical potential of X(H₂O)₁₂, less that of (H₂O)₁₂ at a twelfth of the liquid's concentration. One minimum so stands for the liquid's many arrangements. Bound waters may come off as it relaxes, which leaves more than 12 outer ones, and those further ones are subtracted at water's own chemical potential. The solute's conformation isn't searched again among the waters, so it may keep an inner hydrogen bond that they would really open. A free ligand, or an ion with only water's ligands, usually has the mean of two or three independent searches. Any CCSD(T) value with outer waters is ωB97M-V's, plus what CCSD(T) changes in the reaction without them, in which each proton is for this counted as H₃O⁺ less H₂O. There is none if a species has another form among the waters.", "free_energies": "All methods share the terms for nuclear motion: a rigid rotor with B3LYP-D4's unscaled harmonic vibrations, from differences of its forces, with Grimme's free-rotor entropy for modes under about 100 cm⁻¹. Small imaginary wavenumbers, which waters' nearly free turns often give, count as real. The terms include the spin's multiplicity and the symmetry number, which for a complex and its clusters is that of its donors on the nearest ideal polyhedron, halved if it's chiral and its ligand isn't. A linear complex has the whole molecule's, if that is larger. Other forms, conformers and orbital degeneracy aren't counted. Solutes are at 1 mol/L, and water is the pure liquid.", "stand_ins": "So it searched again, with a closed-shell element standing in for the centre, for the outer waters of [WO₂(OH)₂(H₂O)₂], and for the outer waters of [WO₂(C₃H₃O₄)(OH)(H₂O)]. DFT relaxed both results with the real element, and the second was taken if it was clearly lower or a new form.", "open_forms": "Where one of the free ligand's lowest forms was closed by a hydrogen bond from an acidic OH, its open conformers were searched too, and the lowest was also given outer waters, unless it lay far higher.", "energies": "Final energies are single points by PySCF, in the def2-TZVPD basis with density fitting, in SMD's continuum of water at 25 °C, with SMD18's radii for Br and I and at least 2 Å for each metal. Elements past Kr have def2's scalar-relativistic core potentials, and there is no other relativity, no spin–orbit coupling and no counterpoise correction. The second continuum is C-PCM, with 1.2 times the van der Waals radii (1.32 Å for H, and at least 2.4 Å for metals) and no surface tensions. The values in a vacuum are on the same structures. There most ions with two or more negative charges don't bind their last electrons, which only the basis holds in. CCSD(T) is a composite estimate of its basis limit in a vacuum, with ωB97M-V's solvation energy added: Hartree–Fock in quadruple zeta, MP2's correlation extrapolated from triple and quadruple zeta (both by PySCF), and Psi4's DLPNO-CCSD(T) less its local MP2 in triple zeta, with its normal cut-offs, but for a tight one on pairs and looser ones on triples. The bases are jun-cc-pV(n+d)Z for H, B to F and Al to Cl, cc-pwCVnZ for the d block, and aug-cc-pwCVnZ less its highest diffuse shell for the heavier p block, with core potentials from Cu on. The d block's outer cores and the heavier p block's d shells are correlated, and other cores are frozen. On 14 small reactions of ours, the local approximation was 0.014 eV (0.6% of their mean size) from canonical CCSD(T) on average, and at most 0.04 eV (3%), and bound every complex a little too weakly. The local approximation can err more for a metal's oxo ions than for other species. On seven such reactions it was within 0.04 eV of canonical CCSD(T) for four, and off by 1.0, 2.2 and 2.3 powers of ten for the rest, the last being for HMnO₄'s pKa with no outer waters, which it puts at −2.0 against the canonical −4.3 (about 50% off).", "water": "With outer waters, a water molecule's chemical potential is the step from (H₂O)₁₂ to (H₂O)₁₃, by the means of about 16 searches of each. Without them, it's that of one molecule in the continuum, at 55.34 mol/L.", "properties": "Charges, spins and Wiberg's bond orders are of ωB97M-V's orbitals in SMD, in intrinsic atomic orbitals that are built on the free atoms' Hartree–Fock orbitals. The frontier levels are that calculation's too, where the lowest empty one is often a diffuse state, and the dipole is about the centre of mass.", "tests": "Of 464 species that were searched again with twice the starts, 13 came out over 14 kJ/mol lower with outer waters, which is 2.5 powers of ten in a constant, and 13 as much higher. The largest fall was 25 kJ/mol. Of 925 searches of outer waters on ions that had several, 1 ended over 25 kJ/mol above their middle one, or the lower of two. Such a stray is left out, but wouldn't be noticed in a complex with a ligand, which nearly always has only one. In 189 reactions with no outer waters, ωB97M-V/def2-QZVPPD was 2.9 kJ/mol from the main method on average (4.2% of their free energies' mean size). In 189 reactions with no outer waters, ωB97M-V by Psi4 was 0.9 kJ/mol from the main method on average (1.3% of their free energies' mean size).", "runs": "The runs below include those on rival forms, whose warnings needn't apply to the forms that are used."}, "results": [{"model": "with 12 outer waters", "equation": "[WO₂(OH)₂(H₂O)₂] + C₃H₄O₄ ⇌ [WO₂(C₃H₃O₄)(OH)(H₂O)] + 2 H₂O", "known_error": "We found too few measured constants of this sort to check it. As a rough guide, this is the check of our binding constants. Against 553 binding constants that were measured, or follow from measured constants, ωB97M-V's values with 12 outer waters were 2.5 powers of ten off on average (50% of their mean size), with a mean error of +1.8.", "scatter": "Independent searches of one solute's outer waters scatter by about 6 kJ/mol, which here is a standard deviation of about 1.3 in the value.", "log₁₀ K of exchange": {"ωB97M-V": 1.0, "PBE0-D3(BJ)": 1.4, "r²SCAN-D4": 0.1, "CCSD(T)": 1.3}, "agreement": "The 4 methods agree in sign, and span 1.3, or 130% of ωB97M-V's value. They share the structures and the model of the water, whose errors aren't in that spread."}, {"model": "with no outer waters", "equation": "[WO₂(OH)₂(H₂O)₂] + C₃H₄O₄ ⇌ [WO₂(C₃H₃O₄)(OH)(H₂O)] + 2 H₂O", "known_error": "We found too few measured constants of this sort to check it. As a rough guide, this is the check of our binding constants. Against 553 binding constants that were measured, or follow from measured constants, ωB97M-V's values with no outer waters were 9.3 powers of ten off on average (185% of their mean size), with a mean error of +9.3.", "log₁₀ K of exchange": {"ωB97M-V": 1.4, "PBE0-D3(BJ)": 1.8, "r²SCAN-D4": 1.4, "LC-ωPBE-D3(BJ)": 2.2, "CCSD(T)": 1.7}, "agreement": "The 5 methods agree in sign, and span 0.8, or 57% of ωB97M-V's value. They share the structures and the model of the water, whose errors aren't in that spread.", "in_another_continuum": {"ωB97M-V in C-PCM": 1.5}}], "free_energy's_parts_kJ_per_mol": {"ωB97M-V energy in a vacuum": -22.0, "ωB97M-V SMD solvation": 21.6, "B3LYP-D4 nuclear motion, with spin and symmetry": -7.8, "total with no outer waters": -8.1, "ωB97M-V change to the model with outer waters": 2.5, "total with 12 outer waters": -5.6}, "species": [{"species": "[WO₂(OH)₂(H₂O)₂]", "spin": "singlet", "coordination_number": 6, "shape": "distorted octahedral", "opposite_each_other": ["H₂O and O", "H₂O and O"], "bonds_to_the_centre": [{"donor": "O", "B3LYP-D4_lengths_Å": [1.736, 1.736], "ωB97M-V_bond_orders": [1.66, 1.66]}, {"donor": "OH", "B3LYP-D4_lengths_Å": [1.942, 1.942], "ωB97M-V_bond_orders": [0.75, 0.75]}, {"donor": "H₂O", "B3LYP-D4_lengths_Å": [2.368, 2.371], "ωB97M-V_bond_orders": [0.2, 0.2]}], "ωB97M-V_charges_e": {"W": 2.06, "O, on average": -0.73, "OH, on average": -0.44, "H₂O, on average": 0.14}, "most_positive_proton": {"on": "O", "ωB97M-V_charge_e": 0.435, "B3LYP-D4_bond_length_Å": 0.972}, "ωB97M-V_levels_eV": {"highest filled": -10.735, "lowest empty": 0.649}, "ωB97M-V_dipole_D": 15.81, "ωB97M-V_SMD_solvation_energy_kJ_per_mol": -199.1, "CCSD_T1_diagnostic": 0.0209, "B3LYP-D4_zero_point_energy_kJ_per_mol": 213.3, "symmetry_number": 2, "searched": {"relaxations by the learned potential": 264, "constitutions ranked by DFT": 16, "forms that DFT began to relax": 6}, "other_forms": [{"form": "[WO₂(OH)₂(H₂O)]", "spin": "singlet", "shape": "trigonal bipyramidal", "donors": {"O": 2, "OH": 2, "H₂O": 1}, "free_energy_above_it_with_no_outer_waters_kJ_per_mol": {"ωB97M-V": 1.0, "PBE0-D3(BJ)": -3.0, "r²SCAN-D4": 3.3, "LC-ωPBE-D3(BJ)": -0.4}}, {"form": "[WO₂(OH)₂]", "spin": "singlet", "shape": "tetrahedral", "donors": {"O": 2, "OH": 2}, "free_energy_above_it_with_no_outer_waters_kJ_per_mol": {"ωB97M-V": 2.8, "PBE0-D3(BJ)": -4.5, "r²SCAN-D4": 8.2, "LC-ωPBE-D3(BJ)": -1.0}}], "its_clusters_with_outer_waters": [{"hydrogen_bonds_given_to_the_outer_waters": 6, "hydrogen_bonds_taken_from_them": 5, "ωB97M-V_charge_on_them_e": 0.2, "B3LYP-D4_bonds_to_the_centre_Å": {"O": [1.749, 1.761], "OH": [1.928, 1.93], "H₂O": [2.247, 2.318]}, "ωB97M-V_chemical_potential_less_that_with_no_outer_waters_kJ_per_mol": -12.8}, {"hydrogen_bonds_given_to_the_outer_waters": 4, "hydrogen_bonds_taken_from_them": 5, "ωB97M-V_charge_on_them_e": 0.04, "B3LYP-D4_bonds_to_the_centre_Å": {"O": [1.741, 1.744], "OH": [1.932, 1.949], "H₂O": [2.291, 2.396]}, "ωB97M-V_chemical_potential_less_that_with_no_outer_waters_kJ_per_mol": 10.9}, {"hydrogen_bonds_given_to_the_outer_waters": 6, "hydrogen_bonds_taken_from_them": 6, "ωB97M-V_charge_on_them_e": 0.17, "B3LYP-D4_bonds_to_the_centre_Å": {"O": [1.741, 1.758], "OH": [1.93, 1.941], "H₂O": [2.297, 2.316]}, "ωB97M-V_chemical_potential_less_that_with_no_outer_waters_kJ_per_mol": -12.2}]}, {"species": "C₃H₄O₄", "spin": "singlet", "the_ligands'_movable_protons_are_on": {"carboxyl O": 2}, "most_positive_proton": {"on": "O", "ωB97M-V_charge_e": 0.434, "B3LYP-D4_bond_length_Å": 0.977}, "ωB97M-V_most_negative_donor's_charge_e": -0.59, "ωB97M-V_levels_eV": {"highest filled": -10.992, "lowest empty": 0.852}, "ωB97M-V_dipole_D": 4.01, "ωB97M-V_SMD_solvation_energy_kJ_per_mol": -56.5, "CCSD_T1_diagnostic": 0.0157, "B3LYP-D4_zero_point_energy_kJ_per_mol": 200.4, "symmetry_number": 1, "searched": {"relaxations by the learned potential": 352, "constitutions ranked by DFT": 2, "forms that DFT began to relax": 8}, "other_forms": [{"form": "C₃H₄O₄", "spin": "singlet", "the_ligands'_movable_protons_are_on": {"carboxyl O": 2}, "conformation": "closed by a hydrogen bond from an acidic OH to another of its oxygens", "free_energy_above_it_with_no_outer_waters_kJ_per_mol": {"ωB97M-V": -3.6, "PBE0-D3(BJ)": -7.9, "r²SCAN-D4": -8.0, "LC-ωPBE-D3(BJ)": -5.3}}], "forms_compared_with_outer_waters": {"about": "Each is from its own search, and as DFT left it. Their free energies are by ωB97M-V and the learned potential's vibrations, and are unsure by about 10 kJ/mol. ", "forms": [{"form": "C₃H₄O₄", "spin": "singlet", "the_ligands'_movable_protons_are_on": {"carboxyl O": 2}, "free_energy_kJ_per_mol": 0}, {"form": "C₃H₄O₄", "spin": "singlet", "the_ligands'_movable_protons_are_on": {"carboxyl O": 2}, "conformation": "closed by a hydrogen bond from an acidic OH to another of its oxygens", "free_energy_kJ_per_mol": 7}]}, "its_clusters_with_outer_waters": [{"hydrogen_bonds_given_to_the_outer_waters": 2, "hydrogen_bonds_taken_from_them": 4, "ωB97M-V_charge_on_them_e": 0.11, "ωB97M-V_chemical_potential_less_that_with_no_outer_waters_kJ_per_mol": 4.6}, {"hydrogen_bonds_given_to_the_outer_waters": 2, "hydrogen_bonds_taken_from_them": 5, "ωB97M-V_charge_on_them_e": 0.05, "ωB97M-V_chemical_potential_less_that_with_no_outer_waters_kJ_per_mol": -3.6}, {"hydrogen_bonds_given_to_the_outer_waters": 2, "hydrogen_bonds_taken_from_them": 3, "ωB97M-V_charge_on_them_e": 0.13, "ωB97M-V_chemical_potential_less_that_with_no_outer_waters_kJ_per_mol": 4.9}]}, {"species": "[WO₂(C₃H₃O₄)(OH)(H₂O)]", "spin": "singlet", "coordination_number": 6, "shape": "distorted octahedral", "opposite_each_other": ["H₂O and O", "O and carboxyl O of C₃H₃O₄", "OH and carboxyl O of C₃H₃O₄"], "bonds_to_the_centre": [{"donor": "carboxyl O of C₃H₃O₄", "B3LYP-D4_lengths_Å": [2.017, 2.305], "ωB97M-V_bond_orders": [0.53, 0.22]}, {"donor": "O", "B3LYP-D4_lengths_Å": [1.73, 1.731], "ωB97M-V_bond_orders": [1.7, 1.69]}, {"donor": "OH", "B3LYP-D4_lengths_Å": [1.911], "ωB97M-V_bond_orders": [0.83]}, {"donor": "H₂O", "B3LYP-D4_lengths_Å": [2.322], "ωB97M-V_bond_orders": [0.22]}], "ωB97M-V_charges_e": {"W": 2.05, "C₃H₃O₄": -0.43, "O, on average": -0.69, "H₂O": 0.15, "OH": -0.39}, "the_ligands'_movable_protons_are_on": {"carboxyl O": 1}, "most_positive_proton": {"on": "O", "ωB97M-V_charge_e": 0.445, "B3LYP-D4_bond_length_Å": 0.979}, "ωB97M-V_levels_eV": {"highest filled": -10.873, "lowest empty": 0.551}, "ωB97M-V_dipole_D": 15.57, "ωB97M-V_SMD_solvation_energy_kJ_per_mol": -172.4, "CCSD_T1_diagnostic": 0.0205, "B3LYP-D4_zero_point_energy_kJ_per_mol": 290.8, "symmetry_number": 0.5, "searched": {"relaxations by the learned potential": 660, "constitutions ranked by DFT": 81, "forms that DFT began to relax": 14}, "other_forms": [{"form": "[WO(C₃H₃O₄)(OH)₃(H₂O)]", "spin": "singlet", "shape": "octahedral", "donors": {"carboxyl O of C₃H₃O₄": 1, "H₂O": 1, "OH": 3, "O": 1}, "the_ligands'_movable_protons_are_on": {"carboxyl O": 1}, "free_energy_above_it_with_no_outer_waters_kJ_per_mol": {"ωB97M-V": 14.2, "PBE0-D3(BJ)": 7.5, "r²SCAN-D4": 2.7, "LC-ωPBE-D3(BJ)": 12.5}}, {"form": "[WO₂(C₃H₃O₄)(OH)(H₂O)]", "spin": "singlet", "shape": "octahedral", "donors": {"carboxyl O of C₃H₃O₄": 2, "H₂O": 1, "O": 2, "OH": 1}, "the_ligands'_movable_protons_are_on": {"carboxyl O": 1}, "free_energy_above_it_with_no_outer_waters_kJ_per_mol": {"ωB97M-V": 8.6, "PBE0-D3(BJ)": 11.2, "r²SCAN-D4": 10.8, "LC-ωPBE-D3(BJ)": 11.9}}], "B3LYP-D4_harmonic_wavenumbers_cm⁻¹": "49 59 64 78 125 154 162 178 187 220 256 272 277 293 303 322 354 404 436 439 515 580 615 622 672 680 763 779 902 945 962 972 989 1175 1210 1291 1313 1369 1463 1571 1688 1707 3038 3174 3665 3740 3772 3815", "B3LYP-D4_atoms_Å": "W 0.000 0.000 0.000; O -2.004 1.135 -0.100; C -2.435 1.994 0.675; O -3.597 2.566 0.484; C -1.686 2.490 1.873; C -0.902 1.428 2.630; O -0.304 0.497 1.931; O -0.810 1.477 3.847; H -0.941 3.211 1.485; H -2.353 3.029 2.555; O 1.268 -1.148 0.266; O -1.567 -1.550 0.731; O 0.815 1.461 -0.446; O -0.640 -0.634 -1.685; H -1.985 -1.378 1.592; H -4.020 2.231 -0.333; H -1.264 -0.086 -2.190; H -2.294 -1.731 0.111", "forms_compared_with_outer_waters": {"about": "Each is from its own search, and as DFT left it. Their free energies are by ωB97M-V and the learned potential's vibrations, and are unsure by about 10 kJ/mol. ", "forms": [{"form": "[WO₂(C₃H₃O₄)(OH)(H₂O)]", "spin": "singlet", "shape": "octahedral", "donors": {"carboxyl O of C₃H₃O₄": 2, "O": 2, "H₂O": 1, "OH": 1}, "the_ligands'_movable_protons_are_on": {"carboxyl O": 1}, "free_energy_kJ_per_mol": 0}, {"form": "[WO(C₃H₃O₄)(OH)₃(H₂O)]", "spin": "singlet", "shape": "octahedral", "donors": {"carboxyl O of C₃H₃O₄": 1, "H₂O": 1, "OH": 3, "O": 1}, "the_ligands'_movable_protons_are_on": {"carboxyl O": 1}, "free_energy_kJ_per_mol": 13}]}, "its_clusters_with_outer_waters": [{"hydrogen_bonds_given_to_the_outer_waters": 4, "hydrogen_bonds_taken_from_them": 4, "ωB97M-V_charge_on_them_e": 0.17, "B3LYP-D4_bonds_to_the_centre_Å": {"carboxyl O of C₃H₃O₄": [2.061, 2.237], "O": [1.734, 1.746], "OH": [1.893], "H₂O": [2.221]}, "ωB97M-V_chemical_potential_less_that_with_no_outer_waters_kJ_per_mol": -18.3}], "the_first_cluster's_B3LYP-D4_atoms_Å": "W 0.000 0.000 0.000; O -2.140 -0.092 0.644; C -2.691 0.099 1.739; O -3.954 -0.132 1.901; C -1.943 0.617 2.932; C -0.551 0.027 3.096; O 0.173 -0.169 2.047; O -0.122 -0.227 4.227; H -1.806 1.701 2.763; H -2.525 0.485 3.850; O 1.666 -0.352 -0.327; O -0.388 -2.164 0.315; O -0.072 1.743 0.076; O -0.784 -0.325 -1.693; H 0.083 -2.670 1.035; H -4.349 -0.533 1.037; H -1.744 -0.086 -1.889; H -1.295 -2.538 0.192; O 1.059 -3.540 2.057; H 0.633 -4.301 2.479; H 1.439 -2.991 2.796; O 0.637 -4.683 -2.373; H 1.236 -4.452 -1.620; H 0.268 -5.549 -2.142; O -4.714 -1.225 -0.297; H -5.621 -1.550 -0.407; H -4.112 -2.016 -0.366; O -1.616 0.033 6.579; H -2.226 -0.719 6.592; H -1.124 -0.063 5.734; O -2.461 3.277 0.261; H -2.858 3.149 -0.629; H -1.639 2.748 0.235; O -3.305 0.125 -2.331; H -3.383 -0.469 -3.119; H -3.871 -0.285 -1.639; O 2.056 -1.943 3.992; H 2.209 -2.378 4.844; H 1.332 -1.295 4.156; O -3.228 -1.682 -4.394; H -2.573 -2.251 -3.926; H -4.019 -2.233 -4.493; O -2.816 -3.128 -0.474; H -2.397 -3.132 -1.377; H -3.027 -4.053 -0.274; O 2.371 -4.001 -0.353; H 1.974 -3.884 0.541; H 3.071 -4.661 -0.236; O -1.365 -2.855 -2.740; H -0.992 -2.011 -2.402; H -0.637 -3.521 -2.646; O -3.521 2.850 -2.303; H -4.453 3.100 -2.387; H -3.511 1.865 -2.378"}], "run_times": ["a search by a learned potential (OrbMol-v2, with a cheap continuum), with single points by B3LYP-D4 in C-PCM water in PySCF, 3 runs (3 to 13 atoms): 18 to 197 s each on 8 vCPUs (AMD EPYC, Intel Xeon).", "relaxation of the likeliest forms by B3LYP-D4 in C-PCM water, in PySCF, 4 runs (13 to 21 atoms): 144 to 734 s each on 8 vCPUs (AMD EPYC).", "a search by a learned potential (OrbMol-v2, with a cheap continuum), with single points and forces by B3LYP-D4 in C-PCM water in PySCF, 2 runs (11 to 16 atoms): 152 to 156 s each on 8 vCPUs (AMD EPYC).", "relaxation of the likeliest forms by B3LYP-D4 in C-PCM water, in PySCF, 3 runs (3 to 11 atoms): 17 to 144 s each on 4 vCPUs (AMD EPYC).", "vibrations by B3LYP-D4 in C-PCM water, in PySCF, 5 runs (3 to 11 atoms): 5 to 236 s each on 4 vCPUs (AMD EPYC).", "def2-TZVPD single points in PySCF, in four functionals in SMD water, and in ωB97M-V also in C-PCM and a vacuum, 18 runs (3 to 21 atoms): 11 to 1,619 s each on 4 vCPUs (AMD EPYC, Intel Xeon).", "vibrations by B3LYP-D4 in C-PCM water, in PySCF, 4 runs (13 to 21 atoms): 216 to 718 s each on 16 vCPUs (AMD EPYC, Intel Xeon).", "a search for forms with more bound waters by a learned potential (OrbMol-v2, with a cheap continuum), with single points by B3LYP-D4 in C-PCM water in PySCF, 2 runs (16 to 24 atoms): 46 to 83 s each on 8 vCPUs (AMD EPYC).", "a search of outer waters by a learned potential (OrbMol-v2, with a cheap continuum), 11 runs (47 to 57 atoms): 768 to 1,184 s each on 32 vCPUs (AMD EPYC, Intel Xeon).", "relaxation with outer waters by B3LYP-D4 in C-PCM water, in PySCF, 16 runs (47 to 57 atoms): 398 to 2,018 s each on 16 vCPUs (AMD EPYC, Intel Xeon).", "a search of outer waters by a learned potential (OrbMol-v2, with a cheap continuum), with a closed-shell stand-in for the centre, 5 runs (49 to 57 atoms): 1,383 to 1,947 s each on 32 vCPUs (AMD EPYC).", "vibrations with outer waters by B3LYP-D4 in C-PCM water, in PySCF, 12 runs (47 to 54 atoms): 1,237 to 3,231 s each on 32 vCPUs (AMD EPYC, Intel Xeon).", "def2-TZVPD single points in PySCF, in three functionals in SMD water, 9 runs (47 to 49 atoms): 655 to 1,209 s each on 16 vCPUs (AMD EPYC, Intel Xeon).", "a search by a learned potential (OrbMol-v2, with a cheap continuum), with single points by B3LYP-D4 in C-PCM water in PySCF (24 atoms): 357 s on 16 vCPUs (AMD EPYC).", "a search by a learned potential (OrbMol-v2, with a cheap continuum), with single points and forces by B3LYP-D4 in C-PCM water in PySCF, 2 runs (24 atoms): 604 to 805 s each on 16 vCPUs (AMD EPYC, Intel Xeon).", "def2-TZVPD single points in PySCF, in three functionals in SMD water, 2 runs (54 to 57 atoms): 965 to 966 s each on 32 vCPUs (AMD EPYC)."]}